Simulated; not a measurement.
{"material": "amorphous Ge₃₉As₂₄Se₃₇", "family": "selector and phase-change alloys", "design": {"base": "As", "second": "Ge", "second_percent": 39, "third": "Se", "third_percent": 37, "fourth": null, "fourth_percent": 0}, "nominal_atomic_percent": {"As": 24.0, "Ge": 39.0, "Se": 37.0}, "method": "One cell of this glass, which learned potentials quenched from the melt and DFT then relaxed. One cell's values scatter about the glass's. The melts were cooled under a load, which was chosen to bring six trial glasses near their measured densities. So fast a quench leaves more disorder than a real glass has, and the composition may really crystallise or unmix. VASP then calculated the cells in r²SCAN+rVV10 at one k-point, without spin. A cell counts as relaxed if no force is over 0.15 eV/Å. A learned potential proposes how the ions follow a strain or a field, and directions in which it slides are pinned. That can leave one cell's modulus a fifth too high. The moduli are Voigt's averages, an upper bound. Neighbours are counted within 0.4 Å of the sum of their covalent radii but not across four-membered rings, and their means are over the atoms. The mean bond length averages each kind of bond's median. The formation energy is from the elements' crystals and molecules, whose runs had their own cutoff and k-meshes, with no correction. The electrons' responses are plain r²SCAN's. The spectrum is of independent electrons on a finer mesh, with the empty bands raised by HSE06's shift. Tauc's line is fitted where α is 100,000 to 400,000 per cm. The index is at 1550 nm, from that spectrum alone. The index leaves out the defects' absorption, below the Tauc gap or under 0.25 eV in r²SCAN. A nearly gapless cell's index can be a fifth from the others'.", "check_against_measurements": {"summary": "Against measurements on chalcogenide films and glasses, this method's mean error, and its root-mean-square error in a change, were: density 3% low and 4% (32 cases, and 1 with no value); Young's modulus 14% low and 20% (32 cases); index 7% high and 11% (18 cases); dielectric constant κ 4% high and 24% (8 cases, and 2 with no value); Tauc gap 22% low and 29% (27 cases). Over amorphous materials of all sorts, they were 1% high and 2% for 50 bond lengths, and 1% high and 13% for 53 coordination numbers. Between like materials the Tauc gap did no better than predicting no change. There were too few cases to judge dielectric constant κ. No formation energy or thermal conductivity was compared.", "properties": {"density": {"bar": "met", "least_change_taken_as_resolved": "10%"}, "Young's modulus": {"bar": "missed, with an error in a change of 20%, against a bar of 13% and 44% for predicting no change", "least_change_taken_as_resolved": "22%"}, "refractive index": {"bar": "missed, with an error in a change of 11%, against a bar of 3.5% and 22% for predicting no change", "least_change_taken_as_resolved": "13%"}, "mean bond length": {"bar": "missed, with an error in a change of 2.7% among films, against a bar of 2% and 22% for predicting no change", "least_change_taken_as_resolved": "4%"}, "mean coordination number": {"bar": "missed, with an error in a change of 13% (15% among films), against a bar of 10% and 69% for predicting no change", "least_change_taken_as_resolved": "17%"}}, "failed": {"Tauc gap, between like materials": "an error in a change of 29%, against a bar of 9% and 24% for predicting no change"}}, "atoms_in_the_cell": {"As": 24, "Ge": 39, "Se": 37}, "density_g_per_cm3": 4.775, "youngs_modulus_gpa": 34.818, "mean_coordination": 3.02, "mean_bond_length_angstrom": 2.46, "formation_energy_ev_per_atom": -0.055, "bulk_modulus_gpa": 24.818, "shear_modulus_gpa": 13.749, "failures": [], "structure_from_the_learned_potential": {"cubic_cell_side_angstrom": 13.77, "positions_angstrom": {"As": [[1.023, 0.372, 8.119], [2.168, 6.79, 12.373], [6.005, 9.713, 11.665], [13.0, 7.057, 9.607], [10.266, 10.436, 6.948], [12.058, 11.942, 1.131], [1.742, 6.566, 3.258], [0.69, 9.965, 7.684], [8.202, 9.163, 10.579], [10.378, 13.378, 0.148], [5.252, 6.614, 0.471], [0.184, 7.819, 4.683], [5.602, 13.433, 3.043], [0.956, 2.893, 13.101], [11.718, 9.659, 0.106], [5.457, 9.018, 0.256], [1.438, 8.025, 10.281], [10.804, 6.58, 6.501], [7.405, 5.865, 13.4], [5.725, 6.587, 9.652], [12.479, 13.539, 7.606], [0.134, 0.687, 5.834], [0.242, 0.834, 12.008], [9.322, 9.428, 0.728]], "Ge": [[8.622, 2.394, 4.363], [4.302, 9.242, 9.726], [13.034, 3.258, 1.089], [1.135, 10.379, 11.039], [2.572, 3.204, 10.344], [8.851, 11.948, 5.53], [2.68, 1.822, 0.735], [11.554, 1.088, 12.282], [13.383, 6.299, 6.774], [4.243, 11.616, 6.551], [12.276, 9.07, 3.256], [1.328, 9.853, 5.336], [10.961, 3.049, 9.072], [4.74, 5.002, 8.045], [8.736, 7.824, 12.623], [6.473, 12.002, 12.402], [4.782, 3.224, 3.645], [13.667, 5.685, 1.746], [11.069, 5.352, 4.415], [10.107, 1.694, 1.795], [2.138, 11.941, 7.927], [6.304, 4.915, 11.389], [6.655, 8.087, 6.741], [5.875, 5.347, 4.508], [0.34, 12.918, 0.095], [4.859, 1.276, 13.295], [7.687, 12.214, 2.461], [11.467, 10.14, 11.429], [12.779, 2.733, 6.512], [12.598, 11.294, 6.69], [5.584, 13.55, 5.498], [10.597, 8.68, 5.213], [6.08, 2.836, 7.549], [8.117, 8.327, 4.675], [3.058, 8.687, 13.678], [12.06, 5.342, 11.281], [6.647, 1.877, 2.798], [8.508, 11.662, 0.05], [5.625, 1.402, 10.919]], "Se": [[13.258, 4.336, 4.781], [10.961, 3.142, 13.482], [4.179, 4.122, 12.109], [0.039, 6.904, 13.456], [10.409, 2.556, 6.804], [2.799, 3.556, 2.387], [3.578, 10.318, 4.684], [4.334, 1.98, 5.734], [6.896, 2.137, 0.436], [10.841, 6.77, 12.846], [6.782, 13.145, 10.369], [10.424, 1.007, 10.225], [4.048, 1.529, 9.173], [1.383, 10.657, 13.378], [9.984, 4.947, 9.968], [6.786, 7.059, 3.054], [4.642, 6.719, 6.161], [11.291, 8.693, 9.529], [12.453, 1.512, 2.587], [2.452, 4.958, 8.571], [7.542, 4.261, 5.813], [13.289, 3.504, 8.745], [1.853, 13.616, 1.81], [9.542, 4.235, 2.973], [2.267, 8.647, 2.174], [7.761, 6.767, 8.36], [5.898, 10.234, 7.892], [9.763, 12.893, 3.533], [7.127, 10.561, 4.338], [13.014, 11.777, 10.612], [9.401, 11.253, 11.0], [3.02, 11.663, 10.175], [7.633, 13.621, 6.77], [11.553, 6.719, 2.445], [13.565, 11.507, 4.474], [4.625, 12.652, 13.666], [7.403, 2.966, 10.535]]}}, "structure_relaxed_by_dft": {"cubic_cell_side_angstrom": 13.797, "positions_angstrom": {"As": [[1.042, 0.224, 8.227], [1.756, 6.361, 12.11], [6.011, 9.862, 12.024], [13.052, 6.93, 9.514], [10.395, 10.353, 7.012], [12.25, 12.114, 1.296], [1.826, 6.596, 2.941], [0.799, 9.923, 7.521], [7.988, 9.165, 10.69], [10.48, 13.321, 0.203], [5.385, 6.849, 0.546], [0.264, 7.917, 4.32], [5.818, 13.483, 3.49], [0.913, 2.84, 12.956], [11.916, 9.823, 0.681], [6.081, 9.225, 0.617], [1.339, 8.036, 10.334], [10.955, 6.557, 6.503], [7.356, 5.746, 13.28], [5.648, 6.645, 9.657], [12.55, 13.501, 7.587], [0.284, 0.656, 5.905], [0.208, 0.714, 11.941], [8.586, 9.194, 0.802]], "Ge": [[8.395, 2.401, 4.61], [4.141, 9.108, 10.408], [13.079, 3.254, 0.972], [1.005, 10.425, 11.243], [2.489, 3.354, 10.323], [9.046, 11.922, 5.633], [2.702, 1.926, 0.584], [11.552, 0.986, 12.27], [13.563, 6.527, 6.569], [4.346, 11.687, 6.509], [12.125, 9.075, 3.123], [1.336, 9.96, 5.129], [10.999, 2.993, 9.082], [4.652, 5.065, 7.969], [8.611, 7.715, 12.589], [6.587, 12.168, 12.532], [4.61, 3.375, 3.61], [13.639, 5.738, 1.526], [11.204, 5.304, 4.429], [10.155, 1.718, 1.86], [2.256, 11.854, 7.928], [6.257, 4.919, 11.265], [6.546, 8.147, 6.768], [5.859, 5.432, 4.417], [0.469, 12.923, 0.07], [4.901, 1.348, 13.328], [7.884, 12.372, 2.54], [11.657, 9.67, 11.677], [12.978, 2.742, 6.588], [12.675, 11.244, 6.695], [5.805, 0.041, 6.015], [10.585, 8.64, 5.231], [5.492, 2.648, 7.197], [8.121, 8.441, 4.839], [3.468, 7.897, 13.079], [12.062, 5.355, 11.347], [6.524, 1.966, 2.94], [8.747, 11.512, 13.602], [5.6, 1.42, 10.926]], "Se": [[13.478, 4.406, 4.886], [10.973, 3.104, 13.479], [4.13, 4.248, 12.037], [13.761, 7.228, 13.452], [10.591, 2.58, 6.744], [2.922, 3.855, 1.982], [3.469, 10.698, 4.47], [3.499, 2.794, 5.604], [6.812, 2.364, 0.581], [10.862, 7.024, 12.741], [6.762, 13.195, 10.414], [10.361, 0.967, 10.222], [3.883, 1.483, 9.271], [1.662, 10.882, 13.463], [10.055, 4.957, 9.909], [7.134, 7.064, 3.158], [4.593, 6.81, 6.03], [11.461, 8.616, 9.366], [12.527, 1.63, 2.618], [2.351, 5.106, 8.546], [7.306, 4.273, 5.921], [13.361, 3.361, 8.893], [1.916, 0.03, 1.789], [9.586, 4.073, 3.172], [2.636, 8.423, 1.639], [7.681, 6.813, 8.367], [5.438, 9.918, 7.965], [9.975, 13.049, 3.757], [7.241, 10.69, 4.438], [12.923, 11.719, 10.662], [9.527, 10.997, 11.221], [2.942, 11.574, 10.256], [7.9, 13.267, 7.157], [11.51, 6.63, 2.382], [13.327, 11.418, 4.355], [4.808, 12.814, 0.099], [7.365, 2.961, 10.468]]}}, "run_times": ["melt and quench on a learned NEP in LAMMPS, and an anneal on PET-MAD-S 1.6, 6 runs (100 atoms): 1,616 to 1,730 s each on 4 vCPUs (AMD EPYC).", "r²SCAN+rVV10 relaxation in VASP, 6 runs (100 atoms): 776 to 1,259 s each on 16 vCPUs (AMD EPYC, Intel Xeon).", "r²SCAN response to a field in VASP, 4 runs (100 atoms): 1,705 to 5,195 s each on 16 vCPUs (AMD EPYC, Intel Xeon).", "r²SCAN+rVV10 force constants in VASP, 4 runs (100 atoms): 353 to 937 s each on 16 vCPUs (AMD EPYC, Intel Xeon).", "r²SCAN+rVV10 elastic constants in VASP, 5 runs (100 atoms): 860 to 1,208 s each on 16 vCPUs (AMD EPYC, Intel Xeon).", "HSE06 levels in VASP, 4 runs (100 atoms): 171 to 210 s each on 16 vCPUs (AMD EPYC).", "r²SCAN optical spectrum in VASP, 4 runs (100 atoms): 552 to 599 s each on 16 vCPUs (AMD EPYC).", "r²SCAN+rVV10 elastic constants in VASP, with no result: 1,540 s on 16 vCPUs (AMD EPYC)."]}